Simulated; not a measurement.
{"material": "amorphous Zn₅₄Mg₁₇In₁₅W₁₄ oxide", "family": "amorphous oxide semiconductors", "design": {"base": "Zn", "second": "In", "second_percent": 15, "third": "Mg", "third_percent": 17, "fourth": "W", "fourth_percent": 14}, "nominal_atomic_percent": {"In": 6.37, "Mg": 7.22, "O": 57.54, "W": 5.94, "Zn": 22.93}, "method": "One cell of this glass, which learned potentials quenched from the melt and DFT then relaxed. One cell's values scatter about the glass's. Springs kept the hot anions from pairing. So fast a quench leaves more disorder than a real glass has, and the composition may really crystallise or unmix. VASP then calculated the cells in r²SCAN+rVV10 at one k-point, without spin. A cell counts as relaxed if no force is over 0.15 eV/Å. A learned potential proposes how the ions follow a strain or a field, and directions in which it slides are pinned. That can leave one cell's modulus a fifth too high. The moduli are Voigt's averages, an upper bound. Neighbours are counted within 1.32 times the cation's usual distance to its three nearest anions, and their means are over the cations. The mean bond length averages each kind of bond's median. The formation energy is from the elements' crystals and molecules, whose runs had their own cutoff and k-meshes, with no correction. The electrons' responses are plain r²SCAN's. The spectrum is of independent electrons on a finer mesh, with the empty bands raised by HSE06's shift. Tauc's line is fitted where α is 30,000 to 200,000 per cm, and no gap is given where it ends well below the cells' lowest transitions. The index is at 633 nm, from ε∞ in a finite field, with that spectrum's dispersion.", "check_against_measurements": {"summary": "Against measurements on dense films and bulk glasses of oxides and oxynitrides, this method's mean error, and its root-mean-square error in a change, were: density 1% low and 5% (45 cases); Young's modulus 18% low and 21% (29 cases); index 1% high and 3% (34 cases); dielectric constant κ 3% low and 37% (76 cases); Tauc gap 13% low and 23% (31 cases, and 1 with no value). Over amorphous materials of all sorts, they were 1% high and 2% for 50 bond lengths, and 1% high and 13% for 53 coordination numbers. No formation energy or thermal conductivity was compared.", "properties": {"density": {"bar": "met", "least_change_taken_as_resolved": "12%"}, "Young's modulus": {"bar": "missed, with an error in a change of 21% (23% among films), against a bar of 11% and 64% for predicting no change", "least_change_taken_as_resolved": "26%"}, "refractive index": {"bar": "missed, with an error in a change of 4.1% among films, against a bar of 3.5% and 19% for predicting no change", "least_change_taken_as_resolved": "7%"}, "dielectric constant κ": {"bar": "missed, with an error in a change of 37% (45% among films), against a bar of 15% and 90% for predicting no change", "least_change_taken_as_resolved": "57%"}, "mean bond length": {"bar": "missed, with an error in a change of 2.7% among films, against a bar of 2% and 22% for predicting no change", "least_change_taken_as_resolved": "4%"}, "mean coordination number": {"bar": "missed, with an error in a change of 13% (15% among films), against a bar of 10% and 69% for predicting no change", "least_change_taken_as_resolved": "17%"}}}, "atoms_in_the_cell": {"In": 8, "Mg": 7, "O": 57, "W": 5, "Zn": 23}, "density_g_per_cm3": 6.127, "youngs_modulus_gpa": 95.406, "mean_coordination": 4.884, "mean_bond_length_angstrom": 2.015, "formation_energy_ev_per_atom": -1.949, "bulk_modulus_gpa": 111.869, "shear_modulus_gpa": 35.131, "failures": [], "structure_from_the_learned_potential": {"cubic_cell_side_angstrom": 10.654, "positions_angstrom": {"In": [[2.034, 2.412, 6.352], [5.248, 0.852, 9.822], [8.506, 0.187, 3.889], [3.144, 8.959, 2.284], [5.405, 8.454, 0.007], [4.362, 3.358, 3.63], [1.83, 5.052, 3.502], [7.075, 5.843, 0.071]], "Mg": [[7.676, 6.909, 4.799], [2.972, 5.561, 0.787], [0.32, 2.14, 3.577], [7.075, 0.122, 7.248], [8.477, 1.458, 1.158], [4.874, 5.578, 5.963], [1.142, 2.313, 9.26]], "O": [[1.092, 6.005, 1.505], [0.225, 1.783, 7.529], [1.071, 3.943, 10.455], [4.133, 9.07, 5.845], [0.9, 6.347, 4.755], [7.542, 8.838, 4.042], [7.77, 2.814, 2.588], [4.558, 9.94, 3.539], [1.013, 8.515, 6.375], [6.777, 7.504, 1.332], [0.291, 9.383, 8.892], [7.791, 4.662, 9.086], [7.53, 2.155, 7.48], [1.517, 9.131, 1.041], [2.038, 1.118, 2.953], [8.081, 5.363, 3.593], [4.214, 2.618, 10.302], [10.522, 3.884, 2.62], [9.281, 0.717, 10.044], [3.587, 9.03, 9.024], [0.19, 5.746, 7.738], [6.863, 1.906, 10.631], [7.508, 10.579, 2.035], [8.839, 4.188, 5.917], [5.174, 4.021, 7.294], [9.436, 7.393, 5.568], [5.729, 4.961, 1.375], [6.55, 0.285, 5.105], [9.37, 5.896, 0.358], [1.785, 1.014, 10.578], [7.099, 9.763, 9.492], [5.857, 6.983, 9.27], [6.758, 6.107, 6.368], [6.32, 3.487, 4.795], [9.363, 8.782, 0.348], [3.26, 5.618, 9.55], [2.366, 3.388, 8.089], [9.954, 8.091, 2.942], [1.904, 8.529, 3.943], [2.891, 3.955, 2.068], [4.632, 10.206, 0.73], [5.604, 7.417, 4.323], [3.329, 6.402, 6.884], [3.969, 5.3, 4.173], [8.952, 10.195, 7.576], [9.116, 2.074, 4.678], [9.945, 0.937, 2.384], [1.071, 3.548, 4.926], [3.878, 2.119, 5.235], [3.975, 7.28, 1.409], [8.785, 7.636, 8.614], [5.158, 0.674, 7.767], [6.545, 8.891, 6.648], [2.218, 0.317, 6.33], [9.267, 3.229, 0.296], [10.225, 10.03, 4.889], [4.842, 1.987, 2.236]], "W": [[0.07, 8.276, 4.596], [5.816, 9.171, 4.992], [7.972, 3.664, 4.136], [8.985, 9.721, 9.416], [10.433, 4.458, 0.91]], "Zn": [[8.124, 8.692, 1.983], [7.135, 4.398, 7.217], [5.298, 6.426, 2.644], [0.364, 10.44, 7.032], [2.68, 7.721, 5.675], [5.736, 3.146, 0.928], [8.012, 2.657, 9.306], [2.024, 5.328, 8.042], [3.953, 7.149, 8.571], [0.173, 7.704, 1.179], [0.794, 0.263, 1.508], [2.954, 2.073, 1.241], [9.286, 2.3, 6.66], [10.518, 5.131, 5.854], [1.957, 9.773, 9.868], [7.071, 7.387, 7.764], [3.625, 10.126, 7.403], [3.054, 0.403, 4.467], [4.12, 3.916, 8.899], [5.331, 2.239, 6.572], [9.371, 5.761, 8.944], [10.479, 7.747, 7.627], [5.69, 0.304, 2.283]]}}, "structure_relaxed_by_dft": {"cubic_cell_side_angstrom": 10.623, "positions_angstrom": {"In": [[2.048, 2.418, 6.333], [5.231, 0.818, 9.789], [8.472, 0.203, 3.887], [3.13, 8.999, 2.242], [5.387, 8.421, 0.02], [4.375, 3.369, 3.607], [1.824, 5.022, 3.49], [7.059, 5.812, 0.085]], "Mg": [[7.678, 6.901, 4.799], [3.004, 5.556, 0.809], [0.333, 2.114, 3.562], [7.055, 0.127, 7.203], [8.427, 1.466, 1.155], [4.874, 5.551, 5.95], [1.151, 2.301, 9.225]], "O": [[1.087, 5.967, 1.494], [0.233, 1.783, 7.508], [1.032, 3.909, 10.402], [4.107, 8.987, 5.839], [0.953, 6.36, 4.74], [7.536, 8.833, 4.051], [7.725, 2.796, 2.586], [4.553, 9.916, 3.55], [1.027, 8.509, 6.361], [6.752, 7.471, 1.345], [0.27, 9.356, 8.872], [7.767, 4.628, 9.078], [7.511, 2.148, 7.447], [1.491, 9.092, 1.018], [2.029, 1.062, 2.916], [8.077, 5.372, 3.57], [4.18, 2.573, 10.261], [10.499, 3.859, 2.627], [9.218, 0.745, 9.993], [3.607, 9.001, 9.017], [0.18, 5.744, 7.726], [6.828, 1.885, 10.597], [7.483, 10.546, 2.026], [8.818, 4.193, 5.894], [5.166, 4.001, 7.266], [9.441, 7.358, 5.554], [5.676, 4.947, 1.366], [6.537, 0.302, 5.111], [9.327, 5.898, 0.368], [1.773, 0.994, 10.53], [7.049, 9.733, 9.49], [5.845, 6.946, 9.267], [6.753, 6.082, 6.35], [6.3, 3.509, 4.785], [9.335, 8.782, 0.354], [3.26, 5.59, 9.545], [2.37, 3.375, 8.073], [9.913, 8.072, 2.929], [1.904, 8.548, 3.916], [2.885, 3.933, 2.055], [4.592, 10.166, 0.758], [5.633, 7.391, 4.326], [3.323, 6.344, 6.876], [3.97, 5.319, 4.15], [8.918, 10.157, 7.544], [9.104, 2.086, 4.656], [9.9, 0.939, 2.367], [1.077, 3.534, 4.903], [3.872, 2.129, 5.202], [3.953, 7.281, 1.421], [8.741, 7.626, 8.61], [5.148, 0.67, 7.735], [6.516, 8.877, 6.644], [2.222, 0.325, 6.311], [9.186, 3.241, 0.334], [10.212, 10.026, 4.864], [4.825, 1.983, 2.222]], "W": [[0.098, 8.277, 4.559], [5.785, 9.145, 4.98], [7.964, 3.668, 4.121], [8.943, 9.692, 9.387], [10.397, 4.448, 0.917]], "Zn": [[8.095, 8.66, 1.998], [7.122, 4.378, 7.217], [5.277, 6.415, 2.654], [0.368, 10.417, 7.006], [2.658, 7.641, 5.65], [5.701, 3.138, 0.893], [8.027, 2.61, 9.282], [2.002, 5.305, 8.054], [3.952, 7.112, 8.542], [0.158, 7.661, 1.149], [0.745, 0.244, 1.461], [2.942, 2.043, 1.236], [9.277, 2.316, 6.635], [10.476, 5.179, 5.83], [1.952, 9.726, 9.82], [7.033, 7.364, 7.747], [3.625, 10.083, 7.372], [3.043, 0.401, 4.461], [4.124, 3.894, 8.874], [5.357, 2.224, 6.517], [9.338, 5.748, 8.93], [10.422, 7.742, 7.585], [5.681, 0.318, 2.293]]}}, "run_times": ["melt and quench on the learned potential PET-MAD-S 1.6 (with VASP's single points, to correct its pressure), 6 runs (97 to 101 atoms): 3,045 to 11,017 s each on 16 vCPUs (AMD EPYC).", "r²SCAN+rVV10 relaxation in VASP, 6 runs (97 to 101 atoms): 2,027 to 11,289 s each on 16 vCPUs (AMD EPYC, Intel Xeon).", "r²SCAN response to a field in VASP, 4 runs (97 to 99 atoms): 1,750 to 3,673 s each on 16 vCPUs (AMD EPYC, Intel Xeon).", "r²SCAN+rVV10 force constants in VASP, 4 runs (97 to 99 atoms): 1,869 to 2,850 s each on 16 vCPUs (AMD EPYC, Intel Xeon).", "r²SCAN+rVV10 elastic constants in VASP, 6 runs (97 to 101 atoms): 2,986 to 7,042 s each on 16 vCPUs (AMD EPYC, Intel Xeon).", "HSE06 levels in VASP, 4 runs (97 to 99 atoms): 167 to 422 s each on 16 vCPUs (AMD EPYC, Intel Xeon).", "r²SCAN optical spectrum in VASP, 4 runs (97 to 99 atoms): 1,290 to 2,205 s each on 16 vCPUs (AMD EPYC)."]}